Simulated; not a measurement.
{"material": "amorphous Sc₀.₆Hf₀.₄O₁.₇ on GaN", "family": "amorphous insulators on GaN and silicon carbide", "design": {"channel": "GaN", "host": "Sc", "guest": "Hf", "share": 0.4, "nitrogen": 0}, "what": "one cell of amorphous Sc₀.₆Hf₀.₄O₁.₇", "formula": "Hf16Sc24O68", "method": "Quenched from the melt with the learned potential PET-MAD, which also gave the vibrations, and relaxed with its cell in r²SCAN (our DFT code). The gap with vibrations is from one snapshot, so its difference from the gap at rest is noisy. A gap is at Γ. It passes over one filled level for every 20 anions, and up to as many empty ones that are spread over fewer than ten atoms. The optical permittivity is from r²SCAN in VASP.", "check_against_measurements": {"summary": "Barriers for holes were compared with 18 photoemission values from three groups, mostly of simple oxides on GaN. A change of insulator within one group's values was 0.63 eV off, against 1.03 eV for predicting no change, but among the metal oxides alone it was hardly better than predicting no change. Barriers for electrons failed the same check (1.6 eV off, no better than no change), and oxynitrides, the interface's own dipole and the other properties are unchecked.", "properties": {"barrier for holes": {"bar": "missed, with an error in a change of 0.63 eV, where 0.5 was allowed and predicting no change gives 1.03", "least_change_taken_as_resolved": "0.65 eV"}}, "failed": {"barrier for electrons": "an error in a change of 1.63 eV, against a bar of 0.50 and 1.60 for predicting no change"}}, "caveats": ["The hybrid's gaps of these glasses can miss those of real films by about 2 eV either way. Silica's is 9.9 eV against a measured 8.9 (Afanas'ev and Stesmans, 2000), and MgO's barriers on GaN are 2.3 eV for holes and 0.1 for electrons, against a measured 1.2 and 2.8 (Supardan and colleagues, 2019)."], "caution": "Some of these results are doubtful; see the notes after them.", "quench_ps": 14.1, "partly_crystallised": false, "density_g_cm3": 6.213, "optical_permittivity_zz": 4.203, "gap_ev": {"r2scan": 4.425, "hse06": 5.586, "dielectric_dependent_pbe0": 6.229, "dielectric_dependent_pbe0_with_vibrations": 6.113}, "cations": {"Hf": {"anions_around": 6.438, "median_bond_angstrom": 2.107}, "Sc": {"anions_around": 6.167, "median_bond_angstrom": 2.12}}, "largest_force_left_ev_angstrom": 0.046, "structure_from_learned_potential": {"lattice_angstrom": [[11.02, 0.0, 0.0], [0.0, 11.02, 0.0], [0.0, 0.0, 11.02]], "sites_fractional": [["O", 0.9702, 0.3059, 0.5984], ["O", 0.9198, 0.3267, 0.825], ["O", 0.9224, 0.4925, 0.0375], ["O", 0.2436, 0.0731, 0.6989], ["O", 0.4114, 0.0714, 0.4761], ["O", 0.171, 0.8818, 0.5251], ["Sc", 0.6621, 0.4776, 0.4541], ["Sc", 0.074, 0.5833, 0.1894], ["Sc", 0.9043, 0.6091, 0.4067], ["O", 0.3985, 0.2227, 0.2494], ["Sc", 0.8976, 0.9148, 0.8527], ["O", 0.7972, 0.8343, 0.7253], ["O", 0.8487, 0.7674, 0.9759], ["Sc", 0.9552, 0.4619, 0.69], ["Sc", 0.6794, 0.1149, 0.0354], ["O", 0.0224, 0.0838, 0.5667], ["Hf", 0.2569, 0.7764, 0.067], ["Sc", 0.3131, 0.2227, 0.773], ["O", 0.2343, 0.6754, 0.2242], ["O", 0.4664, 0.4032, 0.5271], ["Hf", 0.5106, 0.4438, 0.7088], ["Hf", 0.2458, 0.054, 0.5176], ["Sc", 0.7509, 0.6676, 0.647], ["O", 0.6787, 0.7873, 0.1942], ["O", 0.4104, 0.451, 0.1499], ["O", 0.5374, 0.7844, 0.8916], ["Hf", 0.7002, 0.9643, 0.6407], ["O", 0.4829, 0.7592, 0.3556], ["O", 0.292, 0.6388, 0.9486], ["O", 0.7266, 0.6612, 0.4047], ["Hf", 0.7259, 0.5965, 0.1966], ["O", 0.2286, 0.7121, 0.678], ["O", 0.9729, 0.7558, 0.5], ["O", 0.901, 0.1833, 0.3396], ["Sc", 0.4932, 0.8717, 0.213], ["O", 0.1339, 0.2327, 0.8588], ["Hf", 0.394, 0.1049, 0.102], ["O", 0.7964, 0.973, 0.0097], ["O", 0.8179, 0.4622, 0.3177], ["Hf", 0.259, 0.3412, 0.2082], ["O", 0.5451, 0.4572, 0.8948], ["O", 0.033, 0.7772, 0.8108], ["O", 0.619, 0.2921, 0.3792], ["Sc", 0.2798, 0.4292, 0.5272], ["Sc", 0.449, 0.9427, 0.8493], ["Hf", 0.4805, 0.6203, 0.9511], ["Hf", 0.966, 0.6457, 0.9127], ["O", 0.7029, 0.4155, 0.1153], ["O", 0.2209, 0.252, 0.5214], ["O", 0.3846, 0.8779, 0.6967], ["Sc", 0.9824, 0.9348, 0.4541], ["O", 0.0782, 0.5771, 0.3719], ["Sc", 0.6735, 0.8214, 0.0113], ["Sc", 0.729, 0.4272, 0.9121], ["O", 0.6625, 0.1355, 0.56], ["O", 0.094, 0.3018, 0.2872], ["O", 0.5393, 0.9779, 0.0506], ["O", 0.8343, 0.5764, 0.7985], ["O", 0.0569, 0.9781, 0.0705], ["O", 0.6012, 0.988, 0.3136], ["O", 0.3275, 0.9341, 0.158], ["O", 0.2098, 0.1658, 0.1107], ["Sc", 0.4389, 0.7286, 0.6119], ["Hf", 0.0376, 0.3595, 0.9695], ["O", 0.0761, 0.5065, 0.8464], ["O", 0.9632, 0.2329, 0.0864], ["O", 0.716, 0.2449, 0.9188], ["O", 0.3135, 0.4056, 0.7246], ["O", 0.6846, 0.3817, 0.7192], ["Sc", 0.1669, 0.0599, 0.9471], ["O", 0.1316, 0.0764, 0.3666], ["Hf", 0.044, 0.1059, 0.2049], ["Sc", 0.1903, 0.8778, 0.739], ["O", 0.5964, 0.5812, 0.6044], ["O", 0.608, 0.8198, 0.5767], ["Sc", 0.7203, 0.1132, 0.3708], ["O", 0.0477, 0.0123, 0.8154], ["O", 0.4358, 0.7128, 0.1184], ["O", 0.485, 0.2436, 0.7065], ["O", 0.7924, 0.9528, 0.4718], ["Sc", 0.6595, 0.8277, 0.3943], ["O", 0.073, 0.7233, 0.0619], ["O", 0.9511, 0.9498, 0.2741], ["Hf", 0.0449, 0.2351, 0.4505], ["O", 0.3284, 0.6313, 0.4783], ["Sc", 0.8452, 0.3202, 0.2035], ["O", 0.5745, 0.5227, 0.2939], ["O", 0.8295, 0.0814, 0.7431], ["O", 0.294, 0.4487, 0.3471], ["O", 0.7164, 0.1905, 0.1957], ["O", 0.6579, 0.6254, 0.0251], ["Sc", 0.931, 0.8453, 0.1296], ["Hf", 0.5542, 0.3368, 0.202], ["Sc", 0.239, 0.5667, 0.7806], ["Hf", 0.394, 0.6033, 0.2897], ["O", 0.901, 0.6732, 0.2212], ["Hf", 0.1503, 0.6858, 0.5114], ["O", 0.5244, 0.2227, 0.0597], ["O", 0.8404, 0.5305, 0.562], ["O", 0.2575, 0.8937, 0.9151], ["O", 0.353, 0.1113, 0.9201], ["O", 0.4292, 0.6094, 0.7595], ["Sc", 0.6677, 0.2041, 0.7515], ["Hf", 0.9872, 0.1705, 0.7328], ["O", 0.1242, 0.5218, 0.6048], ["Sc", 0.5034, 0.218, 0.5121], ["O", 0.5986, 0.0244, 0.784], ["O", 0.1557, 0.4388, 0.0904]]}, "structure_after_r2scan": {"lattice_angstrom": [[11.107, -0.137, -0.025], [-0.137, 10.896, 0.064], [-0.025, 0.064, 11.094]], "sites_fractional": [["O", 0.9689, 0.3119, 0.5904], ["O", 0.9286, 0.3195, 0.8142], ["O", 0.9154, 0.4785, 0.0338], ["O", 0.2386, 0.0818, 0.6927], ["O", 0.4067, 0.0845, 0.4791], ["O", 0.1742, 0.888, 0.5262], ["Sc", 0.6691, 0.4664, 0.4703], ["Sc", 0.0812, 0.5704, 0.1987], ["Sc", 0.9051, 0.6085, 0.4119], ["O", 0.3949, 0.2196, 0.2459], ["Sc", 0.8994, 0.9186, 0.8582], ["O", 0.7944, 0.832, 0.7362], ["O", 0.8561, 0.7704, 0.9845], ["Sc", 0.9589, 0.4627, 0.6907], ["Sc", 0.6784, 0.1273, 0.0273], ["O", 0.022, 0.0873, 0.5596], ["Hf", 0.2633, 0.7685, 0.0653], ["Sc", 0.3142, 0.2233, 0.7775], ["O", 0.2376, 0.67, 0.2238], ["O", 0.4522, 0.4024, 0.5244], ["Hf", 0.5053, 0.4443, 0.7009], ["Hf", 0.2404, 0.066, 0.511], ["Sc", 0.747, 0.6626, 0.6712], ["O", 0.6845, 0.79, 0.1938], ["O", 0.409, 0.4475, 0.1477], ["O", 0.5421, 0.7862, 0.8938], ["Hf", 0.7032, 0.9648, 0.6455], ["O", 0.4868, 0.7543, 0.3533], ["O", 0.2981, 0.6339, 0.947], ["O", 0.7289, 0.6592, 0.3955], ["Hf", 0.7202, 0.5985, 0.2114], ["O", 0.2322, 0.7171, 0.6778], ["O", 0.9786, 0.7581, 0.4959], ["O", 0.897, 0.1766, 0.3336], ["Sc", 0.499, 0.8698, 0.2111], ["O", 0.1383, 0.2311, 0.8635], ["Hf", 0.3945, 0.1034, 0.1006], ["O", 0.7844, 0.9821, 0.9897], ["O", 0.8173, 0.4519, 0.3343], ["Hf", 0.2567, 0.3375, 0.2033], ["O", 0.5633, 0.4677, 0.8764], ["O", 0.0327, 0.7735, 0.8098], ["O", 0.6153, 0.2852, 0.3822], ["Sc", 0.274, 0.4331, 0.5221], ["Sc", 0.4565, 0.9485, 0.8523], ["Hf", 0.4844, 0.62, 0.9474], ["Hf", 0.97, 0.6458, 0.9168], ["O", 0.7025, 0.4189, 0.1294], ["O", 0.2081, 0.259, 0.5119], ["O", 0.3872, 0.8849, 0.7036], ["Sc", 0.9787, 0.9366, 0.4527], ["O", 0.0788, 0.5757, 0.3792], ["Sc", 0.6797, 0.826, 0.013], ["Sc", 0.7326, 0.45, 0.9468], ["O", 0.6632, 0.1274, 0.5599], ["O", 0.0828, 0.3125, 0.2778], ["O", 0.5409, 0.9819, 0.0516], ["O", 0.829, 0.5688, 0.8125], ["O", 0.0483, 0.9724, 0.0662], ["O", 0.6008, 0.9832, 0.3177], ["O", 0.3319, 0.9282, 0.1558], ["O", 0.2062, 0.1612, 0.1111], ["Sc", 0.4363, 0.7335, 0.6149], ["Hf", 0.0353, 0.3531, 0.9664], ["O", 0.0748, 0.5083, 0.849], ["O", 0.9562, 0.227, 0.0837], ["O", 0.7149, 0.267, 0.9111], ["O", 0.3121, 0.4055, 0.7229], ["O", 0.6669, 0.3659, 0.6369], ["Sc", 0.1657, 0.0547, 0.9501], ["O", 0.1271, 0.0833, 0.3597], ["Hf", 0.0373, 0.1017, 0.2], ["Sc", 0.1943, 0.8834, 0.7375], ["O", 0.5942, 0.5867, 0.6052], ["O", 0.6039, 0.8243, 0.5805], ["Sc", 0.716, 0.1128, 0.3723], ["O", 0.0515, 0.0113, 0.8129], ["O", 0.4398, 0.7087, 0.1171], ["O", 0.4866, 0.2449, 0.7183], ["O", 0.7934, 0.9497, 0.4757], ["Sc", 0.6579, 0.8252, 0.4019], ["O", 0.0777, 0.7118, 0.0644], ["O", 0.9503, 0.9431, 0.2732], ["Hf", 0.036, 0.2412, 0.4424], ["O", 0.3255, 0.6323, 0.4779], ["Sc", 0.8469, 0.3209, 0.2061], ["O", 0.5702, 0.5146, 0.3003], ["O", 0.8366, 0.0843, 0.7392], ["O", 0.2874, 0.4472, 0.3412], ["O", 0.7124, 0.1916, 0.1947], ["O", 0.6589, 0.6223, 0.0311], ["Sc", 0.9414, 0.827, 0.1383], ["Hf", 0.5504, 0.3333, 0.2102], ["Sc", 0.2386, 0.5664, 0.7794], ["Hf", 0.3964, 0.5989, 0.2896], ["O", 0.9054, 0.6574, 0.2224], ["Hf", 0.1526, 0.6912, 0.5136], ["O", 0.5241, 0.2274, 0.0593], ["O", 0.8417, 0.5455, 0.574], ["O", 0.2548, 0.8903, 0.9164], ["O", 0.3522, 0.1083, 0.9216], ["O", 0.4267, 0.6109, 0.757], ["Sc", 0.6786, 0.2139, 0.7434], ["Hf", 0.9966, 0.1699, 0.7254], ["O", 0.1237, 0.5261, 0.6107], ["Sc", 0.5105, 0.2222, 0.5247], ["O", 0.6046, 0.0328, 0.7854], ["O", 0.1561, 0.435, 0.0835]]}, "notes_on_the_results": {"known_limit": "Against 12 measured cases on GaN and SiC, ten of this method's conduction edges were within about 0.8 eV, as often high as low. MgO's was about 3 eV too low, and that of an oxide of Al and Ti 1.5 eV too high. So a change in the barrier for electrons between insulators was no better than predicting none. "}, "run_times": ["r²SCAN and HSE06 on the channel's crystal in our DFT code (4 atoms): 11 s on 16 vCPUs (Intel Xeon).", "melt, quench and vibrations of the glass with PET-MAD, 6 runs (108 atoms): 1,511 to 1,806 s each on 4 vCPUs (AMD EPYC).", "r²SCAN relaxation of the glass in our DFT code, 6 runs (108 atoms): 99 to 429 s each on 16 vCPUs (AMD EPYC).", "levels of the glass in our DFT code, once with HSE06 and twice with dielectric-dependent PBE0, 6 runs (108 atoms): 391 to 631 s each on 16 vCPUs (AMD EPYC).", "melt and quench of the insulator on the channel with PET-MAD, 10 runs (285 atoms): 765 to 2,555 s each on 16 vCPUs (AMD EPYC, Intel Xeon).", "r²SCAN relaxation of the stack in our DFT code, 10 runs (375 atoms): 381 to 980 s each on 16 vCPUs (AMD EPYC, Intel Xeon)."]}